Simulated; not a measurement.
{"formula": "Pt3CuSn", "space_group": "C2/c", "property": "Bader charges", "method": {"name": "r²SCAN, with Bader's analysis of the density", "program": "our DFT code", "known_error": "In our tests on over 100 crystals, our DFT code's and VASP's mean charges of an element differed by 0.01 e in the median, and by about 0.3 e at most, in perchlorates, where our DFT code's match a calculation with all the electrons."}, "notes": ["Sites are numbered by element in the order of the structure's list, and are given only where an element's atoms differ by 0.05 e or more.", "A Bader charge is not an oxidation state: in a salt it's usually smaller, and in an alloy it also counts how the atoms share the space.", "Our own script averages the atoms' charges, and gives any maximum of the density on a bond between two like atoms of a non-metal or metalloid to those atoms.", "Electrons between the atoms, as in an electride, count as an atom's unless the density has a maximum there.", "The values leave out spin–orbit coupling."], "values": {"mean_charges_e": {"Pt": -0.5, "Cu": 0.37, "Sn": 1.14}, "charges_of_unlike_sites_e": {"Pt1": -0.41, "Pt2": -0.64, "Pt3": -0.45}, "mean_basin_volumes_Å3": {"Pt": 17.8, "Cu": 10.8, "Sn": 13.7}}, "structure": {"cell": {"a": 4.602, "b": 15.121, "c": 4.617, "beta": 104.39}, "sites": [["Pt", "4e", 0, 0.0546, 0.25], ["Pt", "4e", 0, 0.2496, 0.25], ["Pt", "4e", 0, 0.4425, 0.25], ["Cu", "4e", 0, 0.8562, 0.25], ["Sn", "4e", 0, 0.6496, 0.25]], "relaxed_in": "r²SCAN", "starting_structure": "a calculated one from the Alexandria database"}, "ground_state": {"method": "r²SCAN", "program": "our DFT code", "energy_above_hull_meV_per_atom": 56, "magnetic_order": "none"}, "run_times": {"this_property": ["Our DFT code, r²SCAN single point with Bader charges (10 atoms, 675 k-points): 18 s on 16 vCPUs (AMD EPYC)."]}}